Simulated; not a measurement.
{"material": "Pm-3m LuMg(111) on P-31m Ta₂N(0001)", "family": "joints between two conductors", "design": {"substrate": "Ta2N", "film": "LuMg", "fit": 1}, "method": "One abrupt interface between two stoichiometric slabs in vacuum, at 0 K, with the film strained to the substrate. Indices are on the axes of each space group's standard setting. Each crystal was relaxed beforehand in r²SCAN+rVV10 in VASP. The learned potential PET-MAD ranked its faces and endings, and with D3 chose the arrangement, and but for magnetic metals and some other magnets set the film's thinning and inner displacements and each slab's far face, which DFT holds as they are. r²SCAN+rVV10 in our DFT code (PAW, 480 eV, dipole correction) relaxed up to 6 Å on each side of the interface, and the same atoms of each slab alone, for up to three pairs of endings. The values are those of the pair with the highest work of separation less the cost of its two cuts, which is the potential's less what the bare slabs gain in DFT.", "check_against_measurements": {"summary": "The works were compared with published values for 30 pairs. The 6 pairs of solid elements, whose values rest on estimated surface energies, were 0.27 J/m² off (root mean square), but the 24 of a metal on a carbide, nitride or boride, mostly measured as liquid drops and then raised by 28% (the median by which the solid metals' calculated surface energies exceed their liquids' measured surface tensions), were 1.3 J/m² too high on average, and their differences hardly beat predicting none (1.15 against 1.26 J/m²). The work functions of 41 faces, nearly all of elements, were 0.31 eV off, and 0.11 eV too low on average. Works between other compounds, and the distance, are unchecked. About a fifth of the library was added after this comparison: most of its magnets, ordered alloys and semimetals, every crystal of over 24 atoms, and those with Pr, Nd or a noble gas.", "properties": {"work of separation": {"bar": "missed, with an error in a change of 1.18 J/m², against a bar of 0.45 and 1.44 for predicting no change", "least_change_taken_as_resolved": "1.45 J/m²"}, "contact potential": {"bar": "missed, with an error in a change of 0.41 eV, against a bar of 0.30 and 0.82 for predicting no change", "least_change_taken_as_resolved": "0.45 eV"}}}, "known_limit": "Where our DFT code holds a lanthanide's 4f shell in the core, it uses pslibrary's PAW files with an added f projector. That projector was set by agreement with VASP, so a repeat in VASP isn't wholly independent.", "warnings": ["The 4f electrons of Lu are held in the core, as for a trivalent atom, by pslibrary's PAW files with an added f projector that was set by agreement with VASP.", "Nothing tests how far the two crystals would react in time, or whether this interface could be grown. Other faces, endings or oxygen contents can give very different values."], "caution": "Some of these results are doubtful; see the notes after them.", "substrate": {"formula": "Ta2N", "space_group": "P-31m", "lattice_lengths_A": [5.279, 5.279, 4.923], "face": "(0001)", "cells_in_the_ending": 1, "outer_planes_before_relaxing": "N₂, Ta₃ at 1.2 Å, N at 2.5 Å", "on_the_relaxed_bare_face": "each element's outermost atom lies at a depth of 0.0 Å for N and 0.9 Å for Ta", "bare_work_function_eV": 4.89}, "film": {"formula": "LuMg", "space_group": "Pm-3m", "lattice_lengths_A": [3.71, 3.71, 3.71], "face": "(111)", "cells_in_the_ending": 1, "outer_planes_before_relaxing": "Lu, Mg at 1.1 Å, Lu at 2.1 Å", "on_the_relaxed_bare_face": "each element's outermost atom lies at a depth of 0.0 Å for Mg and 0.6 Å for Lu", "note": "The lattice lengths are the unstrained crystal's, and the bare levels the strained film's.", "bare_work_function_eV": 3.74}, "fit": "1 cell of LuMg(111) on 1 of Ta₂N(0001), with [1-10] along [11-20], in 24.1 Å² and 39 atoms; the film is strained by +0.6% and +0.6% in the plane and +0.0% along its normal", "values": {"work_of_separation_J_per_m2": 3.56, "shortest_distance_across_A": 2.13, "contact_potential_eV": -1.15}, "standard_errors": {"work_of_separation_J_per_m2": 0.12, "contact_potential_eV": 0.02, "shortest_distance_across_A": 0.02}, "definitions": {"work_of_separation_J_per_m2": "The energy to part the interface into two relaxed slabs, with the film still strained.", "shortest_distance_across_A": "The shortest distance between an atom of the substrate and one of the film.", "contact_potential_eV": "The film's work function less the substrate's, on the bare faces that join.", "standard_errors": "Rough allowances for tied endings, a field in a slab, charge in r²SCAN's bands or a semimetal's gap on the k-mesh. They aren't statistical, and leave out the method's own error."}, "search": ["the learned potential PET-MAD, with D3's dispersion, relaxed 64 placings of 6 pairs of endings, and has a work of separation of 4.06 J/m² for this one", "Ta₂N ends, before relaxing and in one cell of its face, in N₂, Ta₃ at 1.2 Å, N at 2.5 Å", "LuMg ends, before relaxing and in one cell of its face, in Lu, Mg at 1.1 Å, Lu at 2.1 Å"], "other_endings": ["in the same DFT with Ta₂N ending in N, Ta₃ at 1.2 Å, N at 2.5 Å (the cut goes through a plane of N₂, and leaves it partly filled, with N), which ranks 0.03 J/m² behind: contact potential −1.11 eV and work of separation 3.31 J/m², with a bare work function of 4.84 eV for Ta₂N and Mg–N nearest across (its joined cell's furthest atom, of Lu, moved 0.75 Å; less sure, for a rearranged bare slab)", "in the same DFT with LuMg ending in Mg, Lu at 1.1 Å, Mg at 2.1 Å, which ranks 0.51 J/m² behind: contact potential −1.31 eV and work of separation 3.05 J/m², with a bare work function of 3.58 eV for LuMg and Mg–N nearest across (its joined cell's furthest atom, of Lu, moved 0.42 Å)", "another pair of endings ties with the first, in this ranking or in the potential's alone, so its values could have come first"], "bonding": "shortest distance across 2.13 Å (Mg–N, the film's atom first); contacts within 1.17 times their covalent radii and 0.7 Å of both atoms' shortest: Mg–N 8.3 per nm² at 2.13 Å, Lu–N 16.6 per nm² at 2.19–2.27 Å", "structure": {"cell_A": [[5.279, 0.0, 0.0], [-2.64, 4.572, 0.0], [0.0, 0.0, 38.4]], "symbols": "Ta Ta Ta N Ta Ta Ta N N Ta Ta Ta N Ta Ta Ta N N Ta Ta Ta N Ta Ta Ta N N Mg Lu Mg Lu Mg Lu Mg Lu Mg Lu Mg Lu", "substrate_atoms": 27, "positions_from_the_learned_potential_A": [[1.82, 0.0, 6.6], [-0.91, 1.58, 6.61], [1.73, 3.0, 6.6], [0.0, 0.0, 7.75], [0.89, 4.57, 8.96], [-1.76, 3.05, 8.96], [0.88, 1.52, 8.96], [2.64, 1.53, 10.2], [0.0, 3.05, 10.2], [1.76, -0.0, 11.44], [-0.88, 1.52, 11.44], [1.76, 3.05, 11.44], [0.0, 0.0, 12.65], [3.52, -0.0, 13.87], [-1.76, 3.05, 13.87], [0.88, 1.52, 13.87], [2.64, 1.53, 15.11], [-0.0, 3.05, 15.11], [1.76, 0.0, 16.36], [-0.88, 1.53, 16.35], [1.76, 3.05, 16.35], [2.64, 4.57, 17.56], [0.85, 4.56, 18.77], [3.52, 3.02, 18.77], [0.87, 1.51, 18.79], [2.65, 1.54, 20.01], [-0.01, 3.05, 20.01], [3.36, 0.93, 31.8], [-1.92, 3.97, 30.68], [0.72, 2.44, 30.03], [3.36, 0.93, 28.81], [-1.92, 3.97, 27.63], [0.72, 2.45, 26.68], [3.36, 0.93, 25.61], [-1.9, 3.99, 24.52], [0.88, 2.53, 23.71], [1.85, 0.06, 21.45], [1.82, 3.14, 21.13], [-0.91, 1.63, 21.51]], "relaxed_positions_A": [[1.82, 0.0, 6.6], [-0.91, 1.58, 6.61], [1.73, 3.0, 6.6], [0.0, 0.0, 7.75], [0.89, 4.57, 8.96], [-1.76, 3.05, 8.96], [0.88, 1.52, 8.96], [2.64, 1.53, 10.2], [0.0, 3.05, 10.2], [1.76, 0.0, 11.44], [-0.88, 1.52, 11.44], [1.76, 3.05, 11.44], [0.0, 0.0, 12.65], [3.52, 0.0, 13.87], [-1.76, 3.05, 13.87], [0.88, 1.52, 13.87], [2.64, 1.52, 15.12], [0.0, 3.05, 15.12], [1.77, 0.0, 16.37], [-0.88, 1.53, 16.37], [1.76, 3.05, 16.37], [2.64, 4.57, 17.57], [0.86, 4.56, 18.8], [3.54, 3.02, 18.78], [0.9, 1.56, 18.76], [2.65, 1.55, 20.04], [0.0, 3.03, 20.04], [3.55, 1.0, 31.95], [-1.73, 4.04, 30.84], [0.91, 2.52, 30.19], [3.55, 1.0, 28.96], [-1.73, 4.04, 27.78], [0.91, 2.52, 26.84], [3.55, 1.0, 25.77], [-1.72, 4.04, 24.64], [0.99, 2.55, 23.79], [1.83, 0.05, 21.42], [1.81, 3.14, 21.17], [-0.93, 1.63, 21.54]], "largest_force_eV_per_A": 0.074}, "notes_on_the_results": {"warnings": ["The joined cell has rearranged, moving an atom of Lu in LuMg by 2.3 Å, and another search could end elsewhere.", "Alone, the slab of LuMg has rearranged, moving an atom of Lu by 3.1 Å. Its bare levels are that slab's, and the work is measured against it."]}, "run_times": ["structure search with the learned potential PET-MAD and D3 (39 atoms): 161 s on 16 vCPUs (AMD EPYC).", "r²SCAN+rVV10 relaxation of a slab in our DFT code, 5 runs (12 to 39 atoms): 34 to 266 s each on 16 vCPUs (AMD EPYC, Intel Xeon).", "r²SCAN+rVV10 single point of a slab in our DFT code, 5 runs (12 to 39 atoms): 30 to 221 s each on 16 vCPUs (AMD EPYC, Intel Xeon).", "r²SCAN+rVV10 relaxation of a slab in our DFT code, 2 runs (27 atoms): 40 to 43 s each on 16 vCPUs (AMD EPYC).", "r²SCAN+rVV10 single point of a slab in our DFT code, 2 runs (27 atoms): 37 to 45 s each on 16 vCPUs (AMD EPYC, Intel Xeon)."]}